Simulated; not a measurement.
{"formula": "Y5ZnS4", "space_group": "I4/m", "property": "electric field gradients and quadrupole couplings", "method": {"name": "r²SCAN", "program": "dft", "known_error": "In our tests on 74 crystals, 83 quadrupole couplings of various elements lay typically 10% from the measured ones, and within 25% four times in five, though small ones can be far off."}, "notes": ["The gradients are for atoms at rest. Vzz is the tensor's principal value of largest size. A coupling is the size of eQVzz/h, for the isotope's tabulated quadrupole moment Q (Stone, IAEA, INDC(NDS)-0833, 2021). A site's number counts its element's sites in the structure's order."], "caution": "Some of these results are doubtful; see the notes after them.", "values": {"sites": {"Y1": {"Vzz_1e21_V_per_m2": -7.52, "asymmetry": 0.0}, "Y2": {"Vzz_1e21_V_per_m2": -4.67, "asymmetry": 0.05}, "Zn": {"Vzz_1e21_V_per_m2": -0.92, "asymmetry": 0.0, "Vzz_axis": "along c (towards a neighbouring Y)", "isotope": "67Zn", "quadrupole_coupling_size_MHz": 2.73, "highest_NQR_line_MHz": 0.818}, "S": {"Vzz_1e21_V_per_m2": -0.95, "asymmetry": 0.77, "isotope": "33S", "quadrupole_coupling_size_MHz": 1.6, "highest_NQR_line_MHz": 0.875}}}, "structure": {"cell": {"a": 8.851, "c": 5.597}, "sites": [["Y", "2a", 0, 0, 0], ["Y", "8h", 0.1995, 0.3992, 0], ["Zn", "2b", 0, 0, 0.5], ["S", "8h", 0.0988, 0.6964, 0]], "relaxed_in": "r²SCAN", "starting_structure": "a calculated one from the Alexandria database"}, "ground_state": {"method": "r²SCAN", "program": "dft", "energy_above_hull_meV_per_atom": 0, "magnetic_order": "none"}, "notes_on_the_results": {"notes": ["At Zn, a coarser mesh of k-points changes the gradient by 11%.", "At Y1, Y2 and S, a coarser mesh of k-points may change the gradient by up to a quarter, or by 0.04 × 10²¹ V/m² where it is small."]}, "run_times": {"this_property": ["r²SCAN single point with electric field gradients, 2 runs (10 atoms): 9 s (864 k-points) and 17 s (2,048 k-points) on 16 vCPUs (AMD EPYC)."]}}